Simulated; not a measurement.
{"formula": "SnNb3S6", "space_group": "P6_322", "property": "electron–phonon coupling and superconductivity", "method": {"name": "Harmonic phonons and their coupling to the electrons by linear response in r²SCAN, without spin–orbit coupling, and then the isotropic Eliashberg equations, with an assumed μ* of 0.13, the conventional value (arXiv:cond-mat/9604124), which we take at the phonons' root mean square energy", "program": "dft", "known_error": "In our tests on 39 superconductors it gave 0.3 to 5.5 times the measured transition temperature, and typically 1.3 times, on 20 its λ was typically 1.5 times the value inferred from experiment, and a few metals that hardly superconduct, or don't, got transitions of up to 12 K."}, "notes": ["The mesh of phonons stands for a supercell 12 Å wide. The electrons' smearing of 0.4 eV, with which the phonons were calculated, can hide a weak charge-density wave. For the sums over the Fermi surface, the phonons and their coupling were interpolated onto a much denser mesh.", "A transition temperature of zero means that none was found down to 0.1 K.", "Our own script gets the gap at 0 K, which is Δ and not 2Δ, from the isotropic transition by Mitrović's fit, the coherence length from that gap, and the penetration depth from λ and the plasma energy, as means over directions for a crystal without defects."], "caution": "Some of these results are doubtful; see the notes after them.", "values": {"electron_phonon_coupling_lambda": 0.38, "lambda_by_the_element_that_moves": {"Sn": 0.04, "Nb": 0.2, "S": 0.15}, "three_lowest_branches_share_of_lambda_percent": 3, "most_strongly_coupled_share_of_the_zone_that_gives_half_of_lambda_percent": 27, "superconducting_temperature_K": 0.24, "superconducting_temperature_at_other_mu_star_K": {"0.10": 0.65, "0.16": 0}, "superconducting_temperature_anisotropic_K": 0.26, "superconducting_temperature_by_mcmillans_formula_K": 0.28, "superconducting_temperature_by_allen_and_dynes_formula_K": 0.28, "superconducting_gap_meV": 0.037, "london_penetration_depth_nm": 100, "coherence_length_nm": 1600, "sommerfeld_coefficient_with_phonon_enhancement_mJ_per_K2_per_mol_of_formula_units": 9.4, "states_of_both_spins_at_fermi_level_per_eV_per_atom": 0.29, "plasma_energy_eV": 2.3, "root_mean_square_fermi_speed_1e6_m_per_s": 0.38, "coupling_weighted_logarithmic_mean_phonon_energy_meV": 21, "coupling_weighted_root_mean_square_phonon_energy_meV": 25, "lambda_times_mean_square_phonon_energy_meV2": 240, "phonon_energy_below_which_half_of_lambda_lies_meV": 20, "highest_phonon_energy_meV": 50}, "structure": {"cell": {"a": 5.827, "c": 14.481}, "sites": [["Sn", "2c", "1/3", "2/3", 0.25], ["Nb", "2a", 0, 0, 0], ["Nb", "4f", "1/3", "2/3", 0.5012], ["S", "12i", -0.0003, 0.3325, 0.6072]], "relaxed_in": "r²SCAN", "starting_structure": "a calculated one from the Materials Project"}, "ground_state": {"method": "r²SCAN", "program": "dft", "energy_above_hull_meV_per_atom": 0, "magnetic_order": "none"}, "notes_on_the_results": {"notes": ["The anisotropic transition temperature is from equations that let the gap vary over the Fermi surface, and follow the density of states away from the Fermi level. At a quarter of that temperature, the middle 90% of the states at the Fermi level have gaps of 0.032 to 0.044 meV, a spread of 31% of their mean. With a transition under 1 K, that spread is unsure, and isn't among the values.", "With an eighth of the points on the mesh for the Fermi surface, λ comes out within 1%, and the transition within 0.1 K. The full mesh's density of states is within 3% of the converged one. The phonons' own mesh wasn't refined. At q = (0, 0, 0.5) and q = (0.5, 0, 0.5) in the reciprocal axes of the cell that is given, where a distortion would double the primitive cell, the phonons are merely interpolated, so an instability there could be missed."]}, "run_times": {"this_property": ["r²SCAN single point (20 atoms, 32 k-points): 10 s on 4 vCPUs (AMD EPYC).", "r²SCAN single point (20 atoms, 324 k-points): 15 s on 16 vCPUs (AMD EPYC).", "r²SCAN relaxation (20 atoms, 147 k-points, 4 steps): 13 s on 16 vCPUs (AMD EPYC).", "r²SCAN DFPT electron–phonon coupling with its ground state, Boltzmann resistivity and Eliashberg equations (20 atoms, 108 k-points, 4-point q-mesh, 2,048-point fine k- and q-mesh): 34 min on 60 vCPUs (Intel Xeon).", "Together these used 34 vCPU-hours."]}}